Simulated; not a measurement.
{"formula": "CH3NH3InI3", "space_group": "Pm", "property": "relaxed structure and formation energy", "method": {"name": "r²SCAN+rVV10", "program": "dft", "known_error": "On molecular and organic crystals with hydrogen in our tests, none with a Hubbard U, it put 14 formation energies 0.1 eV per atom below their measured enthalpies, and made volumes 5% too small, on average. Its competing phases and elements may have used any of our builds. Put on one zero, their energies agreed within 0.13 meV per atom in nine of ten, but about one magnetic run in fifty ended in another state."}, "notes": ["A learned potential took the relaxation's first steps, and DFT finished it. No distortion of lower symmetry was looked for, except any that an order of spins or orbitals brings, so the crystal may be unstable against one.", "The values with spin–orbit coupling rest on a further run, with no atom moved. All the others leave it out.", "The hull is built from a list of measured and predicted phases of these elements, in the same method. Most of those were relaxed by a learned potential and then loosely by DFT, which in a few left the potential's cell as it was.", "The states at the Fermi level are averaged over about 0.1 eV.", "The formation energy leaves out zero-point energy, which matters with so much hydrogen, and in our tests those of compounds rich in N–H bonds lay 0.06 to 0.19 eV per atom below their measured enthalpies.", "An organic compound can lie far above the hull and still keep, since its bonds change only over high barriers.", "A label such as H1 counts that element's sites, in the structure's order.", "The formation energy is relative to N₂ molecules, H₂ molecules, fcc In, graphite and solid I₂.", "Our list of phases has no other structure of this formula, so none was compared."], "caution": "Some of these results are doubtful; see the notes after them.", "values": {"formation_energy_eV_per_atom": -0.405, "energy_above_hull_meV_per_atom": 48, "cohesive_energy_eV_per_atom": 3.2, "band_gap_eV": 0.0, "states_at_fermi_level_per_eV_per_atom": 0.09, "unenhanced_sommerfeld_coefficient_mJ_per_K2_per_mol_of_atoms": 0.2, "density_g_per_cm3": 3.87, "volume_Å3_per_atom": 18.88, "magnetic_order": "none", "formation_energy_with_spin_orbit_eV_per_atom": -0.4, "band_gap_with_spin_orbit_eV": 0.0, "states_at_fermi_level_with_spin_orbit_per_eV_per_atom": 0.09, "dimensions_of_bonding": 3, "is_polar": true, "nearest_neighbours_Å": {"N–H": 1.02, "H–C": 1.09, "H–I": 2.72, "In–I": 3.02}, "neighbours": {"N": "3 H (1 at 1.02 and 2 at 1.03 Å) and 1 C at 1.49 Å", "H1 and H3": "1 C at 1.09 Å", "H2": "1 N at 1.02 Å, facing 2 I at 3.33 Å (N–H···I 114°, beyond van der Waals contact)", "H4": "1 N at 1.03 Å, facing 1 I at 2.72 Å (N–H···I 172°)", "In": "6 I at 3.02 to 3.20 Å [InI₆ octahedron, angles 80 to 94°]", "C": "3 H at 1.09 Å and 1 N at 1.49 Å", "I1 and I2": "2 In at 3.02 to 3.04 Å (174° apart)", "I3": "2 H at 2.72 Å (bonded to other atoms) and 2 In at 3.03 and 3.20 Å (In–I–In 173°)"}, "lowest_mixture_of_other_formulas": [{"formula": "In(NH3)3I3", "space_group": "P-1", "share_of_atoms": 0.444, "formation_energy_eV_per_atom": -0.531, "structure_is_by_analogy": true}, {"formula": "CH4", "space_group": "I-43m", "share_of_atoms": 0.312, "formation_energy_eV_per_atom": -0.258, "structure_is_from": "the Materials Project"}, {"formula": "InI3", "space_group": "C2/m", "share_of_atoms": 0.222, "formation_energy_eV_per_atom": -0.614, "structure_is_by_analogy": true}, {"formula": "C", "share_of_atoms": 0.021}], "energy_above_that_mixture_meV_per_atom": 48}, "structure": {"cell": {"a": 6.052, "b": 6.031, "c": 6.218, "beta": 93.27}, "sites": [["N", "1a", 0, 0, 0], ["H", "1a", 0.0771, 0, 0.6747], ["H", "1a", 0.075, 0, 0.1518], ["H", "2c", 0.2672, 0.1482, 0.8516], ["H", "2c", 0.8996, 0.138, 0.987], ["In", "1b", 0.6127, 0.5, 0.4024], ["C", "1a", 0.1657, 0, 0.8318], ["I", "1a", 0.5907, 0, 0.3893], ["I", "1b", 0.1134, 0.5, 0.3786], ["I", "1b", 0.6458, 0.5, 0.8901]], "relaxed_in": "r²SCAN+rVV10", "before_relaxation": {"source": "a calculated one from the Alexandria database", "space_group": "Pm", "cell": {"a": 6.052, "b": 6.019, "c": 7.044, "beta": 97.9}, "sites": [["N", "1a", 0, 0, 0], ["H", "1a", 0.0204, 0, 0.7026], ["H", "1a", 0.1022, 0, 0.1306], ["H", "2c", 0.239, 0.1492, 0.8474], ["H", "2c", 0.8981, 0.1398, 0.9944], ["In", "1b", 0.5834, 0.5, 0.4369], ["C", "1a", 0.1345, 0, 0.8374], ["I", "1a", 0.5542, 0, 0.3473], ["I", "1b", 0.0726, 0.5, 0.3774], ["I", "1b", 0.6535, 0.5, 0.8604]]}}, "notes_on_the_results": {"notes": ["Through its 6 I, In shares corners with 6 In (In–I–In 173 to 174°). That count leaves out N and C.", "The crystal's strongest bonds, judged by their lengths, formed layers before its relaxation, and now form a three-dimensional network. A bond that joins them, In–I, has shortened from 4.14 to 3.20 Å.", "No moments survive from a start with parallel spins.", "In our runs, under 1% of the halogen-rich crystals that began from a measured structure were metals without moments. So the real crystal may distort, split its valences or take moments, and have a gap, though HSE06 seldom opened one in such a metal's own structure."]}, "run_times": {"relaxation_and_ground_state": ["The learned potential PET-MAD, first guess at the structure, which DFT may not use (12 atoms): 15 s on 4 vCPUs (Intel Xeon).", "r²SCAN+rVV10 single point, 2 runs (12 atoms): 16 s (90 k-points, light settings) and 25 s (40 k-points, spin-polarised) on 4 vCPUs (Intel Xeon).", "r²SCAN+rVV10 single point (12 atoms, 90 k-points, spin-polarised, light settings): 14 s on 16 vCPUs (Intel Xeon).", "r²SCAN+rVV10 relaxation, 2 runs (12 atoms, 9 steps): 45 s (168 k-points) and 72 s (400 k-points) on 16 vCPUs (Intel Xeon).", "r²SCAN+rVV10 single point with band energies (12 atoms, 200 k-points, bands at 288 k-points): 22 s on 16 vCPUs (Intel Xeon).", "r²SCAN+rVV10 single point with density of states (12 atoms, 90 k-points, 720-point k-mesh for the density of states): 18 s on 16 vCPUs (Intel Xeon).", "r²SCAN+rVV10+SOC single point with density of states (12 atoms, 90 k-points, 720-point k-mesh for the density of states): 61 s on 16 vCPUs (Intel Xeon).", "Together these used 66 vCPU-minutes."]}}